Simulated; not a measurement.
{"step": "HCHO* → HCO* + H*", "covered_by": "cod*, 2 in the cell, or 1.3 a nm²", "abbreviations": {"cod": "1,5-cyclooctadiene, C8H12"}, "face": "Ru(0001)", "about": "Part of a network of reactions for the thermal atomic layer deposition of Ru on itself. The slab was cut from the crystal at rev-vdW-DF2's lattice (a = 2.711, c = 4.276 Å), and is 6.4 Å thick, with its lowest 50% of atoms held. In rev-vdW-DF2's tests of this slab with Cl, CO and an adatom, a finer k-mesh than the energies' moved an energy of adsorption by up to 0.01 eV (0.5%), a wider cell (where the site was the same) by 0.01 eV (0.6%), and more held layers by 0.07 eV (3.3%), where the percentages are of those energies' mean size.", "method": "Plane-wave PAW DFT in our DFT code. rev-vdW-DF2 made the structures and vibrations, from starts that learned potentials proposed, and r²SCAN+rVV10, optB88-vdW and RPBE are single points on those structures. optB88-vdW is close kin to rev-vdW-DF2, so their agreement shows little. RPBE has no dispersion, so it binds large fragments too weakly, to the slab and to each other. A star marks what is adsorbed. Energies are electronic, with no zero-point energy unless they say so. PET-MAD ran with D3 dispersion. The slab is Ru100, with its lowest 50 atoms held, in a cell of 1.59 nm² by 25 Å, with a dipole correction. Its k-mesh is 2×2 shifted for structures and 3×3 shifted for energies, which are extrapolated from a Gaussian smearing of 0.2 eV. Each energy had a search for lower electronic states. rev-vdW-DF2's also tested for a magnet, and the other methods have spin only where it found one. In a bond or a structure the slab's atoms are marked (s) and the layer's (l), and z is from the slab's highest atom under the layer alone. Atoms count as bonded within 1.22 times the sum of their covalent radii plus 0.1 Å, and hollows of different stacking aren't told apart. Wavenumbers are with the slab held still, so by the reduced mass the stretch of a bond to one of its atoms is too low, by up to about half where that atom is much the lighter. The layer is held still too, so the stretch of a heavy atom's bond to one of its light atoms can be several times too low. The layer's copies are spectators, and whatever the equation names is added to them. Every structure has that same count, which stay whole on the slab but are arranged anew, and its energy is taken against the layer alone, as its own search arranged it, which needn't be the lowest way. What is added can squeeze the spectators into the rest of a small cell, which can cost more than on a wide face at this coverage. Only a metal atom that is added, bare or in a complex, may bond to spectators, and not if one of its ligands is their like. Any other bond to one counts as another species, and so as another step. Whether such a layer would form, or last at a process's temperature, isn't tested here. Each reactant and product is at its lowest found, in a cell of its own with the whole layer.", "the_layer_alone_in_rev-vdW-DF2": {"copies_by_their_bonds": {"C to 2 Ru (×4); H to 1 Ru (×4)": 1, "C to 1 Ru (×4); H to 1 Ru (×2)": 1}}, "search": "The learned potential PET-MAD began 18 scans and 40 guesses with the bonds half made, tried tops in 64 further arrangements of the spectators, and refined the lowest. DFT tried 3 of its lowest paths, and a lower one may exist. Moves between sites, of the spectators too, are taken to be faster than the step.", "known_errors": ["Against 15 barriers of small molecules on Ru, Rh, Ir and NiAl, derived from measurements (three are those of functionals that match molecular beams, one of them RPBE), the mean absolute error was 0.41 eV (46% of the mean size) in rev-vdW-DF2, 0.50 (55%) in r²SCAN+rVV10, 0.35 (39%) in optB88-vdW and 0.16 (18%) in RPBE. On average rev-vdW-DF2 put the 7 from the gas 0.56 eV (77%) too low, the 5 splittings on the surface 0.29 eV (31%) too low and the 3 recombinations 0.28 eV (22%) too high. In rev-vdW-DF2, 29 differences between them of over 0.2 eV (0.87 on average) were 58% off, and 86% had the right sign. So rev-vdW-DF2 missed our pass mark (0.2 eV and 25%, with differences under 50% off and 85% right in sign). RPBE met it. Trends between faces are barely tested. No measured case had a halogen, a precursor or a large ligand, or was on Mo or a silicide.", "That check is of clean faces. Among spectators only two values were checked, water's binding among O on Ru and CO's barrier to burning among O on Rh (with 0.44 of a layer, against the measured 0.5), and the mean absolute error was 0.18 eV (20% of the mean size) in rev-vdW-DF2, 0.33 (37%) in r²SCAN+rVV10, 0.18 (21%) in optB88-vdW and 0.27 (30%) in RPBE. These are too few for a pass.", "A lower arrangement may exist. A fragment that is no step's reactant has seldom had such a start.", "Of 161 random states and tops on covered faces, a search twice as long from another seed found one lower by over 0.1 eV for 29 (18%), by 1.12 eV at most, and only a higher one for 25. It found one for 1 of the 2 that had none.", "In 14 random cases with no spin in the narrower cells, VASP's r²SCAN+rVV10 gave the saddles' heights over their two ends within 0.008 eV of this program's on average (1.0% of their mean size), and 0.04 eV at worst."], "outcome": "The top is a saddle that was converged on DFT's forces, with a negative curvature along its mode. DFT relaxations from its two sides gave the structures before and after it. Those could stop at 0.05 eV/Å, so either may be a shelf and no true minimum.", "top_above_the_reactants_eV": {"covered": {"rev-vdW-DF2": 0.24, "r²SCAN+rVV10": 0.26, "optB88-vdW": 0.4, "RPBE": 0.2, "range": "0.20 eV, 73% of their mean size (0.16 eV without RPBE)"}, "clean": {"rev-vdW-DF2": 0.13, "r²SCAN+rVV10": 0.1, "optB88-vdW": 0.21, "RPBE": 0.14}}, "top_above_the_free_molecule_eV": {"covered": {"rev-vdW-DF2": -1.19, "r²SCAN+rVV10": -1.39, "optB88-vdW": -1.04, "RPBE": -0.37, "range": "1.02 eV, 102% of their mean size (0.35 eV without RPBE)", "signs": "agree"}, "clean": {"rev-vdW-DF2": -1.27, "r²SCAN+rVV10": -1.51, "optB88-vdW": -1.15, "RPBE": -0.45}}, "top_above_the_products_eV": {"covered": {"rev-vdW-DF2": 0.63, "r²SCAN+rVV10": 0.67, "optB88-vdW": 0.69, "RPBE": 0.53, "range": "0.16 eV, 25% of their mean size (0.06 eV without RPBE)"}, "clean": {"rev-vdW-DF2": 0.55, "r²SCAN+rVV10": 0.6, "optB88-vdW": 0.54, "RPBE": 0.51}}, "reaction_energy_eV": {"covered": {"rev-vdW-DF2": -0.39, "r²SCAN+rVV10": -0.42, "optB88-vdW": -0.29, "RPBE": -0.33, "range": "0.13 eV, 36% of their mean size (0.13 eV without RPBE)", "signs": "agree"}, "clean": {"rev-vdW-DF2": -0.42, "r²SCAN+rVV10": -0.5, "optB88-vdW": -0.33, "RPBE": -0.37}}, "rise_of_the_top_from_the_clean_face_eV": {"rev-vdW-DF2": 0.07, "r²SCAN+rVV10": 0.12, "optB88-vdW": 0.11, "RPBE": 0.08, "range": "0.05 eV, of values near zero (0.05 eV without RPBE)", "signs": "agree"}, "rates": {"about": "By transition-state theory, at kT/h over the highest in free energy of the top and the two sides, with no tunnelling, diffusion or count of equivalent paths. Where two fragments meet, a constant is per site, and is to be multiplied by both coverages. The adsorbate's atoms vibrate harmonically on a rigid slab, with imaginary modes and those under 50 cm⁻¹ raised to that, which understates the entropy of what is loosely bound. They leave out the layer's own vibrations and the entropy of its arrangements.", "°C": [200, 300, 400], "forward": {"rev-vdW-DF2_zero_point_change_to_the_top_eV": -0.15, "rev-vdW-DF2_prefactor_over_the_top_at_300_°C_per_s": "1.2e+13", "log10_rate_constant_per_s": {"rev-vdW-DF2": [12.0, 12.3, 12.4], "r²SCAN+rVV10": [11.8, 12.1, 12.3], "optB88-vdW": [10.4, 10.9, 11.3], "RPBE": [12.4, 12.6, 12.7], "range": [2.0, 1.7, 1.4], "range_without_RPBE": [1.6, 1.4, 1.1]}}, "backward": {"rev-vdW-DF2_zero_point_change_to_the_top_eV": 0.01, "rev-vdW-DF2_prefactor_over_the_top_at_300_°C_per_s": "9.7e+12", "log10_rate_constant_per_s": {"rev-vdW-DF2": [6.1, 7.4, 8.2], "r²SCAN+rVV10": [5.7, 7.0, 7.9], "optB88-vdW": [5.5, 6.8, 7.8], "RPBE": [7.2, 8.2, 9.0], "range": [1.7, 1.4, 1.2], "range_without_RPBE": [0.6, 0.6, 0.4]}}, "from_the_gas": {"about": "Of an ideal gas that is trapped at every collision, and then either leaves or takes this step, on 15 sites a nm². It assumes a free way to where the path begins, which may be a ready hole in the layer, so the real chance may be orders of magnitude lower.", "collisions_per_site_and_s_at_10_Pa": [15000.0, 13000.0, 12000.0], "log10_chance_per_collision_if_the_way_in_is_free": {"rev-vdW-DF2": [0.0, 0.0, 0.0], "r²SCAN+rVV10": [0.0, 0.0, 0.0], "optB88-vdW": [0.0, 0.0, 0.0], "RPBE": [-0.1, -0.4, -0.7], "range": [0.1, 0.4, 0.7], "range_without_RPBE": [0.0, 0.0, 0.0]}}}, "in_rev-vdW-DF2": {"apart": {"HCHO*": "C to 1 Ru; O to 2 Ru", "HCO*": "C to 2 Ru; O to 1 Ru", "H*": "H to 3 Ru"}, "along_the_path": {"before": {"eV_against_the_top_on_the_structures_mesh": -0.09, "parting_C1–H3_Å": 1.21, "bonded": "C to 2 Ru; H to 1 Ru; O to 1 Ru"}, "top": {"eV_against_the_top_on_the_structures_mesh": 0.0, "parting_C1–H3_Å": 1.54, "bonded": "C to 2 Ru; H to 1 Ru; O to 1 Ru"}, "after": {"eV_against_the_top_on_the_structures_mesh": -0.55, "parting_C1–H3_Å": 2.96, "bonded": "C to 2 Ru; H to 3 Ru; O to 1 Ru"}}, "at_the_top": {"bonds_to_the_slab_Å": {"C1–Ru(s)": [2.16, 2.17], "H3–Ru(s)": [1.68], "O4–Ru(s)": [2.07]}, "own_bonds_Å": {"C1–H2": 1.11, "C1–O4": 1.33}, "bader_charge_e": -0.67, "bader_charges_e": {"C1": 0.39, "H2": 0.04, "H3": -0.07, "O4": -1.02}, "work_function_eV": {"the_layer_alone": 3.68, "with_it": 3.64}, "wavenumbers_cm-1": "692i 138 194 273 365 500 595 889 1120 1205 1807 2874", "to_the_nearest_spectators_Å": ["O4–H(l) 2.90", "O4–H(l) 3.44"], "structure_Å": "C1 0.00 0.00 1.22; H2 -0.19 -0.67 2.09; H3 1.51 -0.29 1.26; O4 -0.22 1.28 1.48; Ru(s) -1.33 -0.44 -0.42; Ru(s) 1.37 -0.38 -0.41; Ru(s) 0.00 2.03 -0.44; H(l) -2.62 2.79 2.09; H(l) 1.99 3.86 2.07"}}, "notes": ["Some of the clean face's values are from a cell of another width."], "doubts": ["The barrier to getting through the layer from the gas has no estimate here, and may be what limits this step.", "Some of these results are doubtful; see the notes after them."], "notes_on_the_results": {"doubts": ["In rev-vdW-DF2 2 of 5 starts of HCO* on the clean face didn't stay as they were. The lowest of those became CO* + H*, 1.00 eV below the given state, which may be short-lived."]}, "run_times": ["a search for a fragment's layers with the learned potential PET-MAD (260 atoms): 7,534 s on 16 vCPUs (AMD EPYC).", "anneals by molecular dynamics, and relaxations with a learned potential, and not DFT (140 atoms): 61 s on one shared H100.", "relaxations with a learned potential, and not DFT (140 atoms): 1 s on one shared H100.", "rev-vdW-DF2 relaxation of a slab in our DFT code, 5 runs (140 atoms): 224 to 499 s each on 16 vCPUs (AMD EPYC).", "rev-vdW-DF2 single point on a slab in our DFT code, with a search for lower electronic states, 3 runs (140 to 144 atoms): 154 to 1,228 s each on 16 vCPUs (AMD EPYC, Intel Xeon).", "a search for a fragment's poses with the learned potential PET-MAD (104 atoms): 192 s on 16 vCPUs (AMD EPYC).", "a search for a step's saddles with the learned potential PET-MAD, 2 runs (104 to 144 atoms): 1,480 to 1,720 s each on 16 vCPUs (Intel Xeon).", "a search for a fragment's poses among spectators with the learned potential PET-MAD (144 atoms): 506 s on 16 vCPUs (Intel Xeon).", "rev-vdW-DF2 search for a saddle and its ends in our DFT code, with the learned potential PET-MAD choosing the steps (144 atoms): 2,751 s on 16 vCPUs (Intel Xeon).", "r²SCAN+rVV10 single point on a slab in our DFT code, with a search for lower electronic states, 2 runs (140 to 144 atoms): 619 to 749 s each on 16 vCPUs (AMD EPYC, Intel Xeon).", "optB88-vdW single point on a slab in our DFT code, with a search for lower electronic states, 2 runs (140 to 144 atoms): 109 to 165 s each on 16 vCPUs (AMD EPYC, Intel Xeon).", "RPBE single point on a slab in our DFT code, with a search for lower electronic states, 2 runs (140 to 144 atoms): 106 to 117 s each on 16 vCPUs (AMD EPYC).", "rev-vdW-DF2 force constants of an adsorbate by finite differences in our DFT code (144 atoms): 1,180 s on 16 vCPUs (Intel Xeon)."]}